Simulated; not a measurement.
{"formula": "SiAs", "space_group": "Cmc2_1", "property": "band gap under pressure", "method": {"name": "r²SCAN+rVV10, from cells of slightly less and more volume with the shape and atoms relaxed, at 0 K", "program": "dft", "known_error": "In our tests of r²SCAN on nine mostly stiff crystals without moments, the gap's dE/d ln V was on average 1.0 eV from the measured one and its dE/dP 7 meV per GPa, though a soft crystal's error per GPa can be many times that."}, "notes": ["Its molecules, chains or layers are only weakly bound to one another, so the modulus, and any slope per GPa, is rough.", "The remaining notes are on the crystal's structure and ground state.", "The gap in r²SCAN+rVV10 is typically 20 to 30% too narrow, by our tests."], "structure": {"cell": {"a": 3.664, "b": 21.223, "c": 14.201}, "sites": [["Si", "4a", 0, 0.0619, 0], ["Si", "4a", 0, 0.1684, 0.0415], ["Si", "4a", 0, 0.2037, 0.6096], ["Si", "4a", 0, 0.2062, 0.4454], ["Si", "4a", 0, 0.434, 0.9318], ["Si", "4a", 0, 0.4365, 0.0961], ["As", "4a", 0, 0.0011, 0.1432], ["As", "4a", 0, 0.1134, 0.3521], ["As", "4a", 0, 0.2293, 0.8984], ["As", "4a", 0, 0.3129, 0.6458], ["As", "4a", 0, 0.3437, 0.1893], ["As", "4a", 0, 0.4569, 0.3956]], "relaxed_in": "r²SCAN+rVV10", "starting_structure": "a guess, made by putting other elements into another crystal's structure, and relaxing or resizing it with learned potentials"}, "values": {"gap_slope_with_pressure_meV_per_GPa": -163, "gap_slope_with_log_volume_eV": 3.95, "least_direct_gap_slope_with_log_volume_eV": 2.69, "hydrostatic_bulk_modulus_GPa": 24.2}, "ground_state": {"method": "r²SCAN+rVV10", "program": "dft", "energy_above_hull_meV_per_atom": 0, "band_gap_eV": 1.48, "magnetic_order": "none"}, "notes_on_the_results": {"notes": ["With 2% less and more volume (steps of 0.02 in ln V), and the shape and atoms relaxed, the pressure changes by +0.54 and −0.42 GPa, which is a bulk modulus of 24.2 GPa. Each 1% of volume changes a by 0.09%, b by 0.08% and c by 0.83%.", "The r²SCAN+rVV10 gap changes by −81 meV when squeezed and by +77 meV when stretched, so dE/d ln V is 3.95 eV and dE/dP is −163.5 meV per GPa.", "The least direct gap changes by −56 meV when squeezed and by +51 meV when stretched, so its dE/d ln V is 2.69 eV and its dE/dP is −111.1 meV per GPa."]}, "run_times": {"this_property": ["r²SCAN+rVV10 relaxation in a fixed cell, 6 runs (24 atoms, 80 k-points): from 28 s (3 steps) to 82 s (5 steps) on 16 vCPUs, summing to 4.1 min.", "r²SCAN+rVV10 single point with band energies, 3 runs (24 atoms, 20 k-points): from 10 s (bands at 23 k-points) to 35 s (bands at 57 k-points) on 16 vCPUs, summing to 71 s.", "Together these used 85 vCPU-minutes."]}}